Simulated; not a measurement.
{"formula": "Na3Nd2TbSe6", "space_group": "C2/m", "property": "effective masses", "method": {"name": "r²SCAN+rVV10 without spin–orbit coupling or phonons, as the bare bands' conductivity masses, averaged over each edge's carriers at 300 K", "program": "Our DFT code and BoltzTraP2 26.3.1", "known_error": "We have no test with 4f electrons in the core, and in our tests against HSE06 with spin–orbit coupling, r²SCAN's mean masses were 8% off for the electrons of 12 semiconductors and 13% off for the holes of nine, which were mostly too light."}, "notes": ["A carrier's mass is the harmonic mean over directions.", "The distance to the next band is the least at one k-point, among the states within 0.1 eV of the edge.", "Real 4f levels, which are left out, can lie within the gap, and then take the place of a band edge.", "Coordinates of k are in the reciprocal axes of the conventional cell.", "The remaining notes are on the crystal's structure and ground state.", "Nd and Tb are calculated as trivalent, with their 4f electrons held in the core, so those moments and levels are left out. Their PAW files are pslibrary's, regenerated with an added f projector that was set by agreement with VASP.", "The gap in r²SCAN+rVV10 is usually too narrow, but the 4f levels that are left out, above all Pr's and Tb's, can really lie inside a wide gap, and make the real one narrower still."], "structure": {"cell": {"a": 7.285, "b": 12.619, "c": 7.292, "beta": 109.47}, "sites": [["Na", "2a", 0, 0, 0], ["Na", "4g", 0, 0.3323, 0], ["Nd", "4h", 0, 0.1665, 0.5], ["Tb", "2d", 0, 0.5, 0.5], ["Se", "4i", 0.2533, 0, 0.7378], ["Se", "8j", 0.2425, 0.3369, 0.7383]], "relaxed_in": "r²SCAN+rVV10", "starting_structure": "a calculated one from the Alexandria database"}, "values": {"electron_mass_mₑ": 0.49, "electron_masses_by_direction_mₑ": {"along a": 0.45, "along b": 0.45, "normal to the ab plane": 0.62}, "electron_density_of_states_mass_mₑ": 1.3, "effective_density_of_conduction_states_at_300_K_per_cm3": 3.5e+19, "conduction_bottom_at": "zone-boundary point k = (0, 1, 0)", "distance_to_the_next_conduction_band_eV": 0.37, "hole_mass_mₑ": 1.1, "hole_masses_by_direction_mₑ": {"normal to the ab plane": 0.92, "along a": 1.1, "along b": 1.2}, "hole_density_of_states_mass_mₑ": 2.4, "effective_density_of_valence_states_at_300_K_per_cm3": 9.4e+19, "valence_top_at": "Γ", "distance_to_the_next_valence_band_eV": 0.0}, "ground_state": {"method": "r²SCAN+rVV10", "program": "our DFT code", "energy_above_hull_meV_per_atom": 2, "magnetic_order_without_4f_moments": "none"}, "notes_on_the_results": {"notes": ["Two bands meet at the valence top, to within 5 meV."]}, "run_times": {"this_property": ["Our DFT code, r²SCAN+rVV10 single point with band energies, 6 runs (12 atoms, 36 k-points): from 12 s (bands at 63 k-points) to 33 s (bands at 320 k-points) on 16 vCPUs (Intel Xeon), summing to 2.4 min.", "BoltzTraP2, band interpolation and Boltzmann transport (12 atoms, 6 bands, 701 irreducible k-points): 31 s on 4 vCPUs (AMD EPYC).", "Together these used 40 vCPU-minutes."]}}